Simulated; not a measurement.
{"material": "amorphous Ge₇₅Nb₁₈Bi₇ oxide", "nominal_atomic_percent": {"Bi": 2.29, "Ge": 24.55, "Nb": 5.89, "O": 67.27}, "how_its_cells_were_made": "The learned potential PET-MAD-S 1.6 cooled 6 melts of about 99 atoms (starting temperature 3300 to 3600 K) at 72 to 79 K/ps, with its pressure corrected to DFT's, to 45% of their starting temperature, and then to 300 K in a few ps. VASP, in r²SCAN+rVV10 without spin, then relaxed each glass's atoms and volume at 0 K. Springs kept the hot anions from pairing. So fast a quench leaves more disorder than a real glass has, and the composition may really crystallise or unmix.", "cell": "Number 3 of 6. One cell's values scatter about the glass's.", "atoms_in_the_cell": {"Bi": 2, "Ge": 25, "Nb": 6, "O": 68}, "structure": {"method": "A learned potential's quench, last relaxed in r²SCAN+rVV10 by our DFT code.", "cubic_cell_side_angstrom": 11.664, "positions_angstrom": {"Bi": [[9.36, 9.17, 5.26], [6.67, 11.21, 9.53]], "Ge": [[1.53, 5.26, 3.06], [4.4, 7.26, 7.86], [6.4, 3.05, 3.46], [1.54, 0.1, 7.13], [3.66, 9.85, 6.28], [7.96, 4.99, 6.5], [3.99, 4.85, 1.14], [10.01, 11.59, 7.42], [10.05, 9.07, 9.26], [10.42, 3.01, 7.07], [3.99, 10.03, 2.2], [2.05, 2.08, 11.31], [9.91, 0.77, 0.47], [10.6, 11.54, 2.85], [10.29, 2.98, 10.29], [8.64, 3.71, 1.38], [9.14, 3.55, 4.27], [7.11, 8.84, 2.87], [1.44, 7.97, 9.44], [8.4, 9.67, 0.04], [5.61, 6.15, 3.24], [1.44, 2.91, 8.32], [7.94, 4.83, 10.45], [7.46, 7.3, 8.49], [2.93, 7.81, 3.93]], "Nb": [[1.1, 5.03, 11.5], [3.91, 1.06, 4.52], [4.65, 3.77, 7.19], [0.91, 2.29, 4.65], [5.29, 2.68, 10.68], [3.05, 10.99, 10.62]], "O": [[2.72, 3.83, 7.56], [2.11, 0.87, 5.66], [1.57, 0.39, 11.26], [4.49, 7.09, 4.23], [5.27, 5.98, 1.53], [8.36, 9.09, 1.66], [2.64, 9.07, 5.09], [2.73, 7.4, 8.4], [9.77, 3.91, 2.69], [7.59, 9.61, 4.33], [5.66, 9.6, 2.3], [11.31, 3.27, 8.69], [4.48, 2.49, 5.86], [0.96, 6.62, 10.43], [4.48, 11.28, 5.72], [3.84, 10.51, 0.53], [3.18, 4.84, 2.71], [7.06, 7.11, 3.2], [3.04, 5.4, 11.49], [8.5, 5.14, 0.41], [4.57, 10.97, 9.52], [5.78, 7.42, 8.98], [8.65, 11.39, 11.42], [11.56, 8.4, 8.65], [11.58, 11.37, 6.68], [1.61, 3.22, 0.86], [0.68, 4.08, 4.0], [8.87, 10.86, 6.36], [1.59, 6.72, 4.03], [10.87, 1.37, 10.67], [3.67, 1.48, 10.81], [2.05, 9.42, 10.23], [9.55, 1.58, 7.66], [9.5, 4.49, 7.2], [5.32, 1.7, 3.44], [10.06, 10.8, 8.99], [9.29, 0.9, 2.26], [7.6, 6.67, 6.86], [4.89, 2.82, 8.8], [4.51, 5.72, 7.07], [7.74, 2.51, 4.43], [6.42, 1.28, 10.81], [9.74, 8.79, 10.95], [0.55, 2.7, 6.62], [1.77, 3.34, 10.05], [11.07, 4.33, 11.1], [10.34, 2.75, 5.23], [10.55, 10.16, 3.86], [0.72, 5.66, 1.56], [4.78, 8.68, 6.89], [1.76, 1.15, 8.51], [3.53, 11.36, 3.19], [2.58, 2.28, 3.8], [8.77, 3.54, 9.6], [6.9, 9.57, 10.8], [9.21, 2.5, 0.26], [8.5, 5.08, 4.83], [6.27, 4.33, 10.5], [2.48, 10.35, 7.5], [8.56, 8.67, 8.34], [8.29, 6.32, 9.65], [0.07, 1.02, 3.65], [4.59, 3.27, 0.71], [6.61, 4.02, 6.98], [11.15, 11.3, 1.18], [2.97, 8.62, 2.36], [7.02, 3.31, 1.85], [5.74, 4.58, 4.03]]}}, "density": {"method": "The volume that VASP's r²SCAN+rVV10 gave after the learned potential's quench.", "known_error": "It was 4% from the measured density (root mean square) in 45 oxide glasses and dense films.", "g_per_cm3": 4.06}, "thermal_conductivity": {"method": "Calculated by the harmonic theory of Allen and Feldman, in r²SCAN+rVV10 without spin, by our plane-wave PAW DFT code. That relaxed the cell's atoms again at its volume, to 0.003 eV/Å, and found its force constants by perturbation theory, at 500 eV and Γ. They were interpolated to 4×4×4 wavevectors, with the long-ranged forces of the Born charges. A mode's diffusivity sums its couplings to the others by the heat flux, and we gave that sum's delta function a Gaussian's standard deviation of 1.1 meV, which is four spacings of the lower half of the modes. The modes have Bose–Einstein statistics, and the structure is frozen at every temperature. Anharmonicity, the long free paths of sound waves, any electrons' heat and a film's interfaces are left out.", "known_error": "It usually reads low, and it failed its check on films. For about 55 bulk oxide glasses at room temperature, it gave a median 0.8 of the measured value, and 0.65 to 1.1 for eight in ten. About a quarter of those were measured as diffusivities, which we multiplied by our own heat capacities. For 19 oxide and nitride films the median was 0.8 too, but that range was 0.5 to 1.6, and it predicted the changes between one laboratory's films no better than assuming none. In–Zn and In–Ga–Zn oxides read 0.45 to 0.75, and no oxide of Hf or Zr could be checked. Other temperatures are nearly unchecked, and the cold values can be much lower still, as Si₃N₄'s was at 100 K.", "at_300_k_w_per_m_k": 0.561, "along_x_y_and_z_at_300_k_w_per_m_k": [0.545, 0.584, 0.554], "by_temperature_w_per_m_k": {"100 K": 0.336, "150 K": 0.431, "200 K": 0.49, "250 K": 0.531, "300 K": 0.561, "400 K": 0.601, "500 K": 0.625, "600 K": 0.64}}, "dielectric_response": {"method": "Perturbation theory in r²SCAN+rVV10 by our DFT code, on a shifted 2×2×2 mesh, with the ions' part from the harmonic modes at Γ. One soft mode can dominate that part in a cell.", "known_error": "These weren't themselves checked against measurements. In 356 oxide cells both constants were a median 2% above those of a method in VASP, whose static constant erred by about 25% against measured oxides. That one was 1.6 to 1.8 times too high for five of nine films with much La or Zr, and only 0.4 to 0.6 of the four highest measured constants, those of Nb₂O₅, SrTa₂O₆, LaLuO₃ and a bismuth borate.", "electronic_dielectric_constant": 3.07, "static_dielectric_constant": 8.04, "mean_born_charges_e": {"Bi": 3.22, "Ge": 3.5, "Nb": 5.55, "O": -1.87}}, "run_times": ["r²SCAN+rVV10 relaxation, perturbation theory with a field and Allen–Feldman sums in our DFT code (101 atoms): 772 s on 16 vCPUs (AMD EPYC)."]}